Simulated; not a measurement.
{"material": "amorphous SiO₂/largely crystalline HfO₂ with an oxide layer of Th, at 3.6×10¹⁴ cations/cm²", "family": "thinner and thicker dipole layers between amorphous silica and largely crystalline hafnia", "design": {"dopant": "Th", "codopant": null, "share": 50, "cations": 4}, "added_cations_1e14_per_cm2": {"Th": 3.63}, "method": "Learned potentials made this structure. NEP89 quenched the two films, and PET-MAD relaxed them, and then, with every mass set to 25 u, melted the middle of the stack at 5000 K, held it at 3200 K for 4.5 ps, cooled it to 1400 K in 9 ps and then to 100 K, and relaxed it. r²SCAN in our DFT code at 500 eV (PAW, Γ point, dipole correction) then relaxed it for up to 12 steps, towards 0.12 eV/Å. Atoms tagged 0 stayed where the potentials put them, and those tagged 2 moved as one body. The undoped stacks' and crystalline oxides' values were calculated beforehand in our DFT code, with the same PAW files. A threshold shift is the vacuum step of a blank, which is the same stack with a layer of HfO₂, less this stack's. The blank's layer has as many cations as this one. What HSE06 adds to the blank is taken from a blank with eight. No cell was tested for whether bonds still join the silica to the hafnia.", "check_against_measurements": {"summary": "At these doses this method failed its check, on La, Al and Y. With 4 cations their shifts from the blank were 0.165 V off (root mean square), where predicting no shift gives 0.166, and with 12 they were 0.37 V off, against 0.29. From the stack with no layer, which wasn't the check's zero, they were 0.05 and 0.20 V off. At both doses the three came out in the measured order, and differences between them were 0.04 and 0.31 V off, against 0.26 and 0.47 for predicting none. The measured values were interpolated or scaled from other doses. The other elements, and the gap, thickness and energy, are unchecked.", "properties": {}}, "limits": "There is no silicon channel, gate metal or fixed charge, and the layer was put at the interface by hand. The potentials have no explicit long-range electrostatics. PET-MAD's energies favour large dipoles more than r²SCAN's do, so it probably exaggerates differences between layers. The slab's free faces can set its gap. The melt's height is fixed by an assumed volume for each oxide, which the added thickness mostly repeats.", "zero_of_the_shifts": "The blank only adds HfO₂ to HfO₂, which should shift nothing, yet its vacuum step lies 0.21 ± 0.05 V from that of the stack with no layer, for an unknown cause. So the zero of these shifts is unsure by about that much, and those from the blank were mostly more negative than the measured ones.", "cells": 128, "threshold_shift_V": {"mean": -0.391, "standard_error": 0.071}, "added_thickness_angstrom": {"mean": 1.609, "standard_error": 0.024}, "slab_gap_r2SCAN_plus_HSE06_opening_eV": {"mean": 5.046, "standard_error": 0.057}, "energy_per_cation_from_crystalline_oxide_eV": {"mean": 0.662, "standard_error": 0.063}, "single_cells_shifts_V": [-0.91, -0.9, 0.48, -0.25, -0.16, -2.24, -0.95, 0.57, -0.87, -0.86, -1.17, 0.36, -0.6, -0.63, 0.27, -0.51, 0.26, -1.96, -0.27, -0.54, -1.03, -0.97, -1.69, -0.16, -0.01, 0.37, -1.12, -1.03, -0.4, -1.44, -0.9, -0.34, 0.14, 1.46, -0.63, -0.09, -0.62, -0.38, -1.55, -0.82, 0.44, 0.37, -0.45, 0.34, 1.17, -0.21, -0.6, -0.77, -0.91, -0.88, -0.9, -0.93, 0.81, -0.96, -0.27, -0.45, -1.91, 1.63, 0.46, -0.78, 0.18, -1.12, -0.52, 0.72, 0.34, -0.14, -0.0, -0.25, -0.14, -2.31, -0.06, -0.6, 0.39, 0.76, -0.59, 0.16, 0.96, -0.94, -1.46, -0.2, 0.56, 0.36, -0.36, 0.28, -0.36, -1.47, -0.93, 0.36, 0.11, 0.06, 1.01, 0.12, 0.15, 0.67, -0.46, -0.8, -0.67, -0.13, -0.29, 0.81, -0.88, -1.34, 0.3, 0.44, -0.36, -0.2, -0.19, 0.08, -3.26, -2.17, -0.12, -2.07, -1.09, -0.54, -0.77, 0.3, -0.44, 0.05, 0.41, -2.26, -0.79, -0.73, -0.98, -0.56, -0.33, 0.17, 0.36, -0.44], "report": "Means over 128 cells, each ± its standard error. Learned potentials melted, quenched and relaxed them, and r²SCAN relaxed their middles further.\nThreshold shift from the blank: −0.39 ± 0.07 V. Single cells scatter by 0.81 V, with quartiles of −0.88, −0.36 and +0.18 V.\nThat is a dipole of −0.29 ± 0.05 D for each added cation, counted positive where the hafnia's side is positive.\nFrom the stack with no layer, the shift would be −0.18 ± 0.08 V. At this dose that zero came nearer the measurements, on the three elements that were compared.\nFormal ionic charges on the same atoms, with no electronic screening, would give −0.74 ± 0.39 V from the blank.\nIn 4 of the cells, HSE06 at fixed atoms moves the shift by −0.01 ± 0.01 V. That isn't included.\nNo measured shift was compared for Th.\nTh: effective coordination number 5.4, with Th–O bonds of 2.32 Å. Of its oxygens, 44% also bind Si and 66% Hf. Its depths have a standard deviation of 1.6 Å.\nAgainst the stack with no layer, Si–O–Si bridges change by −2.2 ± 0.2 a cell, and oxygens on just one Si by +4.4 ± 0.4. Against the blank, whose HfO₂ itself opens about two bridges, they change by −0.6 ± 0.2 and +1.3 ± 0.4.\nCells with an O–O bond: 1.\nThickness added to the stack with no layer: +1.61 ± 0.02 Å. The melt was held 1.63 Å taller, by an assumed 45.0 Å³ for each added cation with its oxygen, so this thickness mostly repeats an input.\nGap of the whole slab: 5.05 ± 0.06 eV, against 5.13 in the blank. It is r²SCAN's mean of 3.98 eV, plus the 1.06 eV that HSE06 adds in 4 of the cells.\nIn r²SCAN the highest filled state lies 94% on O, with 41% in the two unmelted outer layers. In r²SCAN the lowest empty state lies 43% on O, 41% on Hf, 11% on Th, with 55% in the two unmelted outer layers. A state's shares are as our DFT code divides it among the atoms, and another division would give other shares.\nEnergy to take in a cation from ThO₂ (space group 225, relaxed in r²SCAN in VASP): +0.66 ± 0.06 eV. It includes what the fast quench leaves in the glass.\nThe blank's layer has as many cations as this one. What HSE06 adds to the blank is taken from a blank with eight. No cell was tested for whether bonds still join the silica to the hafnia.\nr²SCAN's root mean square force on the melted atoms was 0.21 eV/Å before it relaxed them. The largest force left in a cell has a median of 0.10 eV/Å, and is at most 1.82.", "run_times": ["melt and quench of 2 cells with the learned potential PET-MAD, 64 runs (156 atoms): 2,173 to 4,870 s each on 4 vCPUs (AMD EPYC, Intel Xeon).", "r²SCAN relaxation in our DFT code, 128 runs (156 atoms): 116 to 802 s each on 16 vCPUs (AMD EPYC, Intel Xeon).", "HSE06 single point in our DFT code, 4 runs (156 atoms): 356 to 681 s each on 16 vCPUs (AMD EPYC, Intel Xeon)."]}